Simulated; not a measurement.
{"formula": "BaCu(CO3)F2", "space_group": "Pbcm", "property": "magnetic ordering temperature, exchange couplings and magnons", "method": {"name": "r²SCAN fit to collinear orders' energies, with a classical Monte Carlo", "program": "The DFT code and UppASD 6.0.2", "known_error": "Our tests had too few crystals with such spins to give its error."}, "notes": ["These values belong to the calculated collinear order, which may well not be the real one, and another order would have others.", "The couplings are from the energies of collinear orders, with the relaxed crystal held. 14 runs were made, in cells of up to 64 atoms. The k-meshes have 12 to 27 points.", "This fit gave KCuF₃ five times its measured temperature, so with spins on Cu its temperatures may be far too high.", "The Curie–Weiss temperature is much rougher than an ordering temperature, and can have the wrong sign where couplings compete.", "A coupling's neighbours are the number of such pairs that an atom of its first site has, on average.", "With the same couplings, quantum spins S would have mean-field and Curie–Weiss temperatures (S + 1)/S times as large as these classical ones.", "The remaining notes are on the crystal's structure and ground state.", "r²SCAN can choose the wrong magnetic order, or give one to a crystal that really has none."], "caution": "The crystal's structure or ground state is in some doubt; see the notes after the results.", "values": {"curie_temperature_K": 4.6, "mean_field_temperature_K": 7.9, "curie_weiss_temperature_K": 7.9, "model_keeps_the_order": true, "magnon_bandwidth_meV": 7.3, "spin_wave_stiffness_meV_Å2": 10.0, "exchange_stiffness_pJ_per_m": 0.04, "mean_spins_with_what_they_induce_μB": {"Cu": 1.0}, "chief_couplings": [{"pair": "Cu–Cu", "distance_Å": 4.89, "neighbours": 2, "J_meV": 0.74}, {"pair": "Cu–Cu", "distance_Å": 4.91, "neighbours": 2, "J_meV": 0.07}, {"pair": "Cu–Cu", "distance_Å": 4.95, "neighbours": 2, "J_meV": 0.14}, {"pair": "Cu–Cu", "distance_Å": 5.52, "neighbours": 2, "J_meV": 0.04}, {"pair": "Cu–Cu", "distance_Å": 5.54, "neighbours": 2, "J_meV": 0.02}, {"pair": "Cu–Cu", "distance_Å": 5.59, "neighbours": 2, "J_meV": 0.01}]}, "structure": {"cell": {"a": 4.91, "b": 8.521, "c": 9.537}, "sites": [["Ba", "4c", 0.2262, 0.25, 0], ["Cu", "4d", 0.256, 0.5868, 0.25], ["C", "4d", 0.2908, 0.9165, 0.25], ["O", "4d", 0.1185, 0.803, 0.25], ["O", "4d", 0.2105, 0.0577, 0.25], ["O", "4d", 0.4509, 0.3847, 0.25], ["F", "8e", 0.2605, 0.5854, 0.0495]], "relaxed_in": "r²SCAN", "starting_structure": "a measured one from the Crystallography Open Database"}, "ground_state": {"method": "r²SCAN", "program": "dft", "energy_above_hull_meV_per_atom": 0, "magnetic_order": "ferromagnetic", "kind_of_order_is_decided_in_this_method": false}, "notes_on_the_results": {"notes": ["They are fitted to E = −Σ J e·e over pairs of unit vectors, so a positive J favours parallel spins. There are 7 couplings, out to 7.4 Å, which take in those of longer bonds. Of the couplings, 1 is too small to tell from none, and taken as none. The fit misses the energies by 0.01 meV per spin, where those energies span 1.8 meV per spin.", "All of one atom's couplings add up to: Cu +2.04 meV.", "In the model this order is stable against every small turn, so no spiral, canting or other order lies lower.", "The magnons are from linear spin-wave theory without anisotropy. Their stiffness is the geometric mean of three principal values that run from 3.2 to 33 meV Å².", "The remaining notes are on the crystal's structure and ground state.", "The magnetic order is undecided, since the lowest states are too close to rank with confidence.", "Without a U, the gap in r²SCAN of a compound with moments on an open d shell can be several times too narrow."]}, "run_times": {"this_property": ["r²SCAN single point, 11 runs (spin-polarised): from 8 s (32 atoms, 24 k-points) to 31 s (64 atoms, 3×3×3 k-mesh) on 16 vCPUs, summing to 3.9 min.", "r²SCAN single point, 3 runs (32 atoms, 24 k-points, spin-polarised): 29 to 49 s each on 4 vCPUs (AMD EPYC), summing to 2.0 min.", "UppASD, classical Heisenberg Monte Carlo temperature scan with the model's ground state and spin waves (4 spins and 24 couplings per cell, supercells of some thousands of spins): 15 s on 16 vCPUs (Intel Xeon).", "Together these used 75 vCPU-minutes."]}}